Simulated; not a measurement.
{"material": "ZrO2 with Sc on 12.5% of the cation sites and compensating vacancies on 3.12% of the O sites, as a (001) film at +2% biaxial strain", "wanted": "its permittivity, stiffness and piezoelectric constants", "series": ["ZrO2 with 2n Sc on cation sites and n anion vacancies, in a cell of 32 formula units, as a (001) film at +2% strain: the number n changes", "Fluorite oxides with 4 Sc on cation sites and 2 anion vacancies, in a cell of 32 formula units, as a (001) film at +2% strain: the host changes", "ZrO2 with 4 X on cation sites and 2 anion vacancies, in a cell of 32 formula units, as a (001) film at +2% strain: the element X changes", "ZrO2 with 4 Sc on cation sites and 2 anion vacancies, in a cell of 32 formula units, as a (001) film: the strain changes"], "method": "Plane-wave PAW DFT in our DFT code, at 0 K, in a neutral periodic cell of 32 formula units, Zr28Sc4O62, with a smooth cutoff centred at 570 eV (510 in HSE06). Structures were searched with the learned potential PET-MAD, and relaxed on the forces of r²SCAN+rVV10. The cations are in one fixed quasi-random arrangement. Vacancies and guest anions are on the lowest sites that a search of each stress-free phase found. The search for the tetragonal phase leans against forms in which Hf and Zr lose their eighth bond, so such a form can lie lower. The film is a bulk cell with no surfaces, whose plane is held at this strain from the same composition's stress-free polar phase (positive is tensile). It can stretch and shear out of that plane. The other phases are clamped to that plane, each in the lowest of the orientations that fit it best. One that wasn't found may last in an orientation that fits less well. Values in r²SCAN, PBEsol and LDA are each relaxed again in that functional, on its own lattice. Gaps are between the last filled and the first empty level on four k-points that include Γ, after a search for lower electronic states, and HSE06's are on the r²SCAN+rVV10 structures. Optical permittivities and Born charges are by perturbation theory, on k-points that our DFT code refines. The ions' harmonic response, the stiffness and the Berry phases are by finite differences on the k-point (¼, ¼, ¼).", "definitions": "Permittivities are relative and at fixed strain, stiffnesses are at fixed field, and piezoelectric constants are the proper ones. All are those of one domain, with no part from moving walls, hopping defects or a change of phase. Axes 1, 2 and 3 are x, y and z, which lie along or near each cell's a, b and c. In the polar phase a is the long axis, and c points along the polarisation as counted from the fluorite structure. The tetragonal phase has a cell like the fluorite's, and its fourfold axis is that of its largest shift, which is usually a. d33f is along the normal of the film, with the plane across it clamped. A mean is a third of the trace. Stiffnesses are the slopes of the stress in the strained state, and C13 is that of σ3. The effective polar frequency is that at which one vibration with all the Born charges' strength would give the ions' part of the permittivity. The shifts are means along axis 3, for a field or a strain along it, and linearity is tested only there. Coordinations are Hoppe's effective ones.", "known_errors": ["Mean errors of r²SCAN+rVV10 against measurements at room temperature, with marks that were set beforehand: monoclinic and polar fluorites' static permittivity, 17% on 4 values (mark 25%); bulk yttria-stabilised zirconia's static permittivity, 21% on 4 values (mark 20%) and 44% on 1 change with doping, which misses; doped tetragonal and cubic films' static permittivity, 41% on 6 values (mark 25%), which misses; yttria-stabilised zirconia's optical permittivity, 9% on 1 value (mark 10%).", "For HfO2 and its alloys alone, the sizes were off by these amounts: static permittivity −31 to +145% (8 values).", "For ZrO2 and its alloys alone, the sizes were off by these amounts: static permittivity −11 to +27% (6 values); optical permittivity +9% (1 value).", "Laboratories differ by up to about half on these permittivities. Stiffnesses, piezoelectric constants, strained films and uncompensated vacancies weren't checked against measurements.", "Against denser k-meshes, in one or two doped cells, the semilocal permittivities, stiffnesses and e33 moved by 0.2% at most, and the shears' e by under 2%, but the one k-point splits tetragonal HfO2's two equal principal values by up to 6%.", "In 16 polar cells VASP, along our DFT code's patterns of shifts, differed on average by 2.9% in the ions' part of ε33, 3.7% in e33 and 0.6% in C33.", "In 3 doped hafnias, the standard deviation between two or three quasi-random arrangements was 0 to 2% in the monoclinic phase's mean static permittivity, 1 to 5% in the polar one's, 18 to 39% in the tetragonal one's and 7 to 43% in e33.", "In 5 doped zirconias, the standard deviation between two or three quasi-random arrangements was 0 to 1% in the monoclinic phase's mean static permittivity, 1 to 10% in the polar one's, 2 to 7% in the tetragonal one's and 3 to 32% in e33."], "doubts": ["Some of these results are doubtful; see the notes after them."], "phases": {"polar orthorhombic (Pca2₁)": {"mean_static_permittivity": {"r²SCAN+rVV10": 30.1, "r²SCAN": 30.7, "PBEsol": 31.1, "LDA": 30.6}, "static_permittivity_normal_to_the_film": {"r²SCAN+rVV10": 37.8, "r²SCAN": 37.7, "PBEsol": 37.4, "LDA": 39.6}, "static_permittivity_11_22_33": {"r²SCAN+rVV10": [22.0, 30.5, 37.8], "r²SCAN": [22.2, 32.1, 37.7], "PBEsol": [23.5, 32.4, 37.4], "LDA": [22.4, 29.8, 39.6]}, "mean_optical_permittivity": {"r²SCAN+rVV10": 4.93, "r²SCAN": 4.89, "PBEsol": 5.37, "LDA": 5.37}, "e33_C_per_m2": {"r²SCAN+rVV10": -1.53, "r²SCAN": -1.48, "PBEsol": -1.54, "LDA": -1.5}, "e31_C_per_m2": {"r²SCAN+rVV10": -1.72, "r²SCAN": -2.32, "PBEsol": -1.78, "LDA": -0.15}, "e32_C_per_m2": {"r²SCAN+rVV10": -1.72, "r²SCAN": -1.82, "PBEsol": -1.66, "LDA": -1.17}, "e15_C_per_m2": {"r²SCAN+rVV10": -0.26, "r²SCAN": -0.33, "PBEsol": -0.31, "LDA": -0.09}, "e24_C_per_m2": {"r²SCAN+rVV10": 0.52, "r²SCAN": 0.46, "PBEsol": 0.52, "LDA": 0.68}, "d33f_pm_per_V": {"r²SCAN+rVV10": -4.35, "r²SCAN": -4.51, "PBEsol": -4.65, "LDA": -3.99}, "C11_C22_C33_GPa": {"r²SCAN+rVV10": [242, 343, 357], "r²SCAN": [206, 331, 349], "PBEsol": [235, 325, 340], "LDA": [290, 364, 368]}, "C23_C13_C12_GPa": {"r²SCAN+rVV10": [107, 77, 69], "r²SCAN": [101, 60, 52], "PBEsol": [103, 75, 66], "LDA": [120, 105, 97]}, "C44_C55_C66_GPa": {"r²SCAN+rVV10": [66, 40, 71], "r²SCAN": [65, 30, 65], "PBEsol": [63, 37, 68], "LDA": [64, 52, 77]}, "gap_eV": {"r²SCAN+rVV10": 4.0, "r²SCAN": 4.07, "PBEsol": 3.57, "LDA": 3.54, "HSE06": 5.14}, "lattice_constants_A": {"r²SCAN+rVV10": [5.336, 5.165, 5.046], "r²SCAN": [5.356, 5.175, 5.062], "PBEsol": [5.323, 5.154, 5.032], "LDA": [5.251, 5.125, 4.992]}, "what_explains_them_in_r²SCAN+rVV10": {"angles_deg": [89.7, 90.1, 90.0], "volume_per_cation_site_A3": 34.77, "density_g_per_cm3": 5.561, "by_element": {"Sc": {"coordination": 6.0, "bond_A": 2.143, "bader_charge_e": 2.12, "mean_born_charge_e": 3.95, "shift_against_O_pm_per_MV_per_cm": 1.74, "shift_against_O_pm_per_percent_of_strain": -1.35}, "Zr": {"coordination": 6.4, "bond_A": 2.148, "bader_charge_e": 2.68, "mean_born_charge_e": 5.31, "shift_against_O_pm_per_MV_per_cm": 1.53, "shift_against_O_pm_per_percent_of_strain": -1.06}, "O": {"coordination": 3.3, "bond_A": 2.149, "bader_charge_e": -1.35, "mean_born_charge_e": -2.65}}, "mean_stress_in_the_plane_GPa": 7.4, "anions'_mean_polar_shift_A": 0.206, "vacancies'_and_guest_anions'_sites": [{"what": "anion vacancy", "bonded_sites": ["Sc", "Zr", "Zr"], "nearest_dopant_A": 2.1, "nearest_vacancy_A": 5.9}, {"what": "anion vacancy", "bonded_sites": ["Sc", "Zr", "Zr"], "nearest_dopant_A": 2.2, "nearest_vacancy_A": 5.9}], "effective_polar_frequency_per_cm": 264, "ions'_part_of_the_permittivity_33": {"linear": 32.9, "between fields of ±1 MV/cm": 33.5}, "with_the_ions_clamped": {"e33_C_per_m2": 0.48, "C33_GPa": 405}, "ions'_part_of_e33_C_per_m2": {"linear": -2.01, "between strains of ±0.5%": -2.02}}}, "tetragonal (P4₂/nmc)": {"orientation": "It has its fourfold axis in the film's plane.", "mean_static_permittivity": {"r²SCAN+rVV10": 18.3, "r²SCAN": 18.4, "LDA": 18.1}, "static_permittivity_normal_to_the_film": {"r²SCAN+rVV10": 19.5, "r²SCAN": 19.5, "LDA": 19.1}, "static_permittivity's_principal_values": {"r²SCAN+rVV10": [15.2, 19.8, 20.0], "r²SCAN": [15.1, 19.9, 20.2], "LDA": [15.5, 19.4, 19.6]}, "mean_optical_permittivity": {"r²SCAN+rVV10": 4.74, "r²SCAN": 4.71, "LDA": 5.14}, "gap_eV": {"r²SCAN+rVV10": 4.21, "r²SCAN": 4.27, "LDA": 3.75, "HSE06": 5.36}, "lattice_constants_A": {"r²SCAN+rVV10": [5.336, 5.165, 5.123], "r²SCAN": [5.356, 5.175, 5.145], "LDA": [5.251, 5.125, 5.076]}, "share_of_Hf_and_Zr_with_eight_bonds_of_those_that_vacancies_allow": {"r²SCAN+rVV10": 0.0, "r²SCAN": 0.0, "LDA": 0.0}, "no_value": {"PBEsol": "It distorted past our own limits for counting it as that phase. It ended 0.41 Å rms from the pure tetragonal phase, with 8 atoms over 0.7 Å from its sites, and 30% of the way to the antipolar phase."}, "what_explains_them_in_r²SCAN+rVV10": {"angles_deg": [90.0, 81.8, 90.0], "volume_per_cation_site_A3": 34.95, "density_g_per_cm3": 5.533, "by_element": {"Sc": {"coordination": 6.0, "bond_A": 2.121, "bader_charge_e": 2.1, "mean_born_charge_e": 3.81, "shift_against_O_pm_per_MV_per_cm": 0.48}, "Zr": {"coordination": 6.4, "bond_A": 2.132, "bader_charge_e": 2.67, "mean_born_charge_e": 5.17, "shift_against_O_pm_per_MV_per_cm": 0.6}, "O": {"coordination": 3.3, "bond_A": 2.134, "bader_charge_e": -1.34, "mean_born_charge_e": -2.58}}, "mean_stress_in_the_plane_GPa": 1.5, "anions'_mean_tetragonal_shift_along_a_b_c_A": [0.35, 0.02, 0.0], "vacancies'_and_guest_anions'_sites": [{"what": "anion vacancy", "bonded_sites": ["Sc", "Zr", "Zr"], "nearest_dopant_A": 2.2, "nearest_vacancy_A": 6.1}, {"what": "anion vacancy", "bonded_sites": ["Sc", "Sc", "Zr"], "nearest_dopant_A": 2.0, "nearest_vacancy_A": 6.1}], "effective_polar_frequency_per_cm": 350, "ions'_part_of_the_permittivity_33": {"linear": 14.7, "between fields of ±1 MV/cm": 14.7}}}, "monoclinic (P2₁/c)": {"orientation": "It has its long axis (when stress-free) in the film's plane and its twofold axis in the film's plane.", "mean_static_permittivity": {"r²SCAN+rVV10": 18.9, "r²SCAN": 19.4, "PBEsol": 19.8, "LDA": 18.6}, "static_permittivity_normal_to_the_film": {"r²SCAN+rVV10": 20.7, "r²SCAN": 21.2, "PBEsol": 21.7, "LDA": 20.5}, "static_permittivity's_principal_values": {"r²SCAN+rVV10": [16.4, 19.6, 20.8], "r²SCAN": [16.8, 20.1, 21.3], "PBEsol": [17.2, 20.4, 21.8], "LDA": [16.0, 19.2, 20.5]}, "mean_optical_permittivity": {"r²SCAN+rVV10": 4.75, "r²SCAN": 4.73, "PBEsol": 5.16, "LDA": 5.16}, "gap_eV": {"r²SCAN+rVV10": 3.82, "r²SCAN": 3.89, "PBEsol": 3.42, "LDA": 3.38, "HSE06": 4.92}, "lattice_constants_A": {"r²SCAN+rVV10": [5.336, 5.165, 5.162], "r²SCAN": [5.356, 5.175, 5.174], "PBEsol": [5.323, 5.154, 5.154], "LDA": [5.251, 5.125, 5.116]}, "what_explains_them_in_r²SCAN+rVV10": {"angles_deg": [89.4, 99.5, 90.0], "volume_per_cation_site_A3": 35.08, "density_g_per_cm3": 5.512, "by_element": {"Sc": {"coordination": 6.1, "bond_A": 2.122, "bader_charge_e": 2.11, "mean_born_charge_e": 3.91, "shift_against_O_pm_per_MV_per_cm": 0.58}, "Zr": {"coordination": 6.5, "bond_A": 2.134, "bader_charge_e": 2.68, "mean_born_charge_e": 5.23, "shift_against_O_pm_per_MV_per_cm": 0.62}, "O": {"coordination": 3.4, "bond_A": 2.134, "bader_charge_e": -1.34, "mean_born_charge_e": -2.61}}, "mean_stress_in_the_plane_GPa": 0.0, "vacancies'_and_guest_anions'_sites": [{"what": "anion vacancy", "bonded_sites": ["Sc", "Zr", "Zr"], "nearest_dopant_A": 2.0, "nearest_vacancy_A": 3.9}, {"what": "anion vacancy", "bonded_sites": ["Sc", "Zr", "Zr"], "nearest_dopant_A": 2.1, "nearest_vacancy_A": 3.9}], "effective_polar_frequency_per_cm": 350, "ions'_part_of_the_permittivity_33": {"linear": 15.8, "between fields of ±1 MV/cm": 15.8}}}}, "changes": {"from": "ZrO2 with Sc on 12.5% of the cation sites and compensating vacancies on 3.12% of the O sites, as a (001) film at 0% biaxial strain", "the polar phase's static permittivity normal to the film": {"r²SCAN+rVV10": -7.5, "r²SCAN": -2.0, "PBEsol": -7.0, "LDA": -24.5, "methods_agree_on_the_sign": "yes", "note": "In at least one method the other case's polar cell is far from its pure phase."}, "the polar phase's e33, in C/m²": {"r²SCAN+rVV10": -1.19, "r²SCAN": -0.93, "PBEsol": -1.08, "LDA": -2.09, "methods_agree_on_the_sign": "yes", "note": "In at least one method the other case's polar cell is far from its pure phase."}, "the polar phase's d33 with its plane clamped, in pm/V": {"r²SCAN+rVV10": -3.74, "r²SCAN": -3.21, "PBEsol": -3.66, "LDA": -5.66, "methods_agree_on_the_sign": "yes", "note": "In at least one method the other case's polar cell is far from its pure phase."}, "the tetragonal phase's static permittivity normal to the film, with its fourfold axis in the film's plane": {"r²SCAN+rVV10": -27.4, "r²SCAN": -28.3, "LDA": -24.7, "methods_agree_on_the_sign": "yes"}}, "r²SCAN+rVV10_structure_of_the_polar_phase": {"cell_A": [[10.673, 0.0, 0.0], [0.0, 10.331, 0.0], [-0.01, 0.058, 10.092]], "fractional_positions": {"Sc": "0.9807 0.9952 0.9986; 0.7785 0.4777 0.7285; 0.4873 0.4915 0.5038; 0.5102 0.2719 0.2727", "Zr": "0.9860 0.9915 0.5050; 0.0132 0.7566 0.7539; 0.0148 0.7617 0.2533; 0.9855 0.4988 0.9961; 0.9900 0.4973 0.4948; 0.0177 0.2566 0.7530; 0.0152 0.2551 0.2478; 0.7604 0.9930 0.7502; 0.7648 0.9975 0.2575; 0.7396 0.7669 0.0187; 0.7359 0.7559 0.5025; 0.7615 0.4913 0.2511; 0.7532 0.2634 0.9939; 0.7377 0.2569 0.4969; 0.4801 0.9685 0.9766; 0.4867 0.0005 0.4942; 0.4895 0.7460 0.7263; 0.5107 0.7537 0.2524; 0.4881 0.4846 0.0085; 0.5150 0.2590 0.7521; 0.2562 0.9990 0.7457; 0.2686 0.9976 0.2453; 0.2303 0.7550 0.0037; 0.2351 0.7592 0.4992; 0.2690 0.4897 0.7558; 0.2657 0.4919 0.2533; 0.2361 0.2563 0.0080; 0.2366 0.2601 0.5008", "O": "0.8486 0.8628 0.8788; 0.8864 0.8595 0.6305; 0.8631 0.8611 0.3807; 0.8818 0.8596 0.1307; 0.9127 0.6036 0.8293; 0.8275 0.5942 0.5691; 0.9297 0.5938 0.3204; 0.8135 0.5923 0.0722; 0.8700 0.3580 0.8685; 0.8964 0.3594 0.6190; 0.8617 0.3582 0.3696; 0.8940 0.3658 0.1204; 0.9192 0.1024 0.8313; 0.8192 0.0941 0.5832; 0.9285 0.0973 0.3355; 0.8167 0.1056 0.0926; 0.6008 0.8328 0.8751; 0.6342 0.8867 0.6277; 0.6098 0.8865 0.3753; 0.6326 0.9081 0.1188; 0.5894 0.6400 0.5978; 0.6826 0.6596 0.3254; 0.5759 0.6464 0.0839; 0.6165 0.3869 0.8789; 0.6463 0.3722 0.6317; 0.6171 0.3993 0.3814; 0.6398 0.3620 0.1285; 0.6580 0.1257 0.8710; 0.5737 0.1485 0.5881; 0.6714 0.1517 0.3329; 0.3506 0.8581 0.8669; 0.3828 0.8671 0.6144; 0.3589 0.8614 0.3666; 0.3884 0.8500 0.1147; 0.4386 0.5896 0.8378; 0.3348 0.6149 0.6005; 0.4277 0.6005 0.3358; 0.3195 0.5915 0.0798; 0.3652 0.3546 0.8816; 0.3905 0.3611 0.6322; 0.3619 0.3655 0.3834; 0.3895 0.3567 0.1332; 0.4278 0.0854 0.8172; 0.3185 0.0977 0.5740; 0.4295 0.0983 0.3268; 0.3425 0.0940 0.0711; 0.1037 0.8891 0.8766; 0.1361 0.8890 0.6253; 0.1106 0.8920 0.3777; 0.1416 0.8869 0.1295; 0.1750 0.6492 0.8325; 0.0735 0.6557 0.5792; 0.1770 0.6521 0.3323; 0.0657 0.6578 0.0786; 0.1146 0.3913 0.8769; 0.1444 0.3939 0.6253; 0.1112 0.3869 0.3744; 0.1409 0.3912 0.1266; 0.1804 0.1575 0.8304; 0.0724 0.1526 0.5825; 0.1821 0.1566 0.3245; 0.0765 0.1523 0.0792"}}, "notes_on_the_results": {"doubts": ["In r²SCAN+rVV10 and r²SCAN the polar cell lies 25 to 28% of the way from the pure phase to the tetragonal phase, so its piezoelectric constants can be far from an undistorted one's.", "The polar phase's softest strain has a modulus of 36 GPa in r²SCAN+rVV10, 27 GPa in r²SCAN, 33 GPa in PBEsol and 47 GPa in LDA, so the constants d that involve it are uncertain.", "In every method the tetragonal cell has distorted with the cell's own period, and only 0% of the Hf and Zr that could have eight bonds keep them. That can halve its permittivity."]}, "run_times": ["one phase's search with PET-MAD, and its r²SCAN+rVV10 relaxations in our DFT code, 3 runs (94 atoms): 1,058 to 1,535 s each on 4 vCPUs (AMD EPYC).", "one phase's search with PET-MAD, and its r²SCAN+rVV10 relaxations in our DFT code, 3 runs (94 atoms): 1,934 to 2,224 s each on 8 vCPUs (AMD EPYC).", "one phase's r²SCAN+rVV10 relaxations in our DFT code as a clamped film, with starts and steps from PET-MAD, 3 runs (94 atoms): 191 to 207 s each on 8 vCPUs (AMD EPYC, Intel Xeon).", "r²SCAN+rVV10 relaxations and responses to fields and strains, for 3 phases, in our DFT code (94 atoms): 4,569 s on 16 vCPUs (Intel Xeon).", "the phases relaxed again in r²SCAN, in our DFT code, with steps from PET-MAD (94 atoms): 300 s on 8 vCPUs (Intel Xeon).", "r²SCAN relaxations and responses to fields and strains, for 3 phases, in our DFT code (94 atoms): 1,894 s on 16 vCPUs (AMD EPYC).", "the phases relaxed again in PBEsol, in our DFT code, with steps from PET-MAD (94 atoms): 148 s on 8 vCPUs (AMD EPYC).", "PBEsol relaxations and responses to fields and strains, for 2 phases, in our DFT code (94 atoms): 672 s on 16 vCPUs (AMD EPYC).", "the phases relaxed again in LDA, in our DFT code, with steps from PET-MAD (94 atoms): 191 s on 8 vCPUs (AMD EPYC).", "LDA relaxations and responses to fields and strains, for 3 phases, in our DFT code (94 atoms): 1,122 s on 16 vCPUs (AMD EPYC).", "HSE06 single points in our DFT code, with a search for lower electronic states (94 atoms): 36 s on one H100."]}